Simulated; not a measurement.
{"formula": "Cs2(C6HO4Cl2)2(C6H2O4Cl2)·6H2O", "space_group": "P-1", "property": "band gap under pressure", "method": {"name": "r²SCAN+rVV10, from cells of slightly less and more volume with the shape and atoms relaxed, at 0 K", "program": "dft", "known_error": "In our tests of r²SCAN on nine mostly stiff crystals without moments, the gap's dE/d ln V was on average 1.0 eV from the measured one and its dE/dP 7 meV per GPa, though a soft crystal's error per GPa can be many times that."}, "notes": ["The remaining notes are on the crystal's structure and ground state.", "The gap in r²SCAN+rVV10 is typically 20 to 30% too narrow, by our tests."], "caution": "Some of these results are doubtful; see the notes after them.", "values": {"gap_slope_with_pressure_meV_per_GPa": 46.0, "gap_slope_with_log_volume_eV": -0.93, "least_direct_gap_slope_with_log_volume_eV": -0.93, "hydrostatic_bulk_modulus_GPa": 20.3}, "structure": {"cell": {"a": 9.255, "b": 9.235, "c": 9.508, "alpha": 93.36, "beta": 97.75, "gamma": 118.62}, "sites": [["Cs", "2i", 0.1714, 0.2627, 0.0512], ["H", "2i", 0.0087, 0.6635, 0.4561], ["H", "2i", 0.0449, 0.9454, 0.6909], ["H", "2i", 0.0872, 0.2168, 0.4182], ["H", "2i", 0.1582, 0.4851, 0.5151], ["H", "2i", 0.1471, 0.0396, 0.4056], ["H", "2i", 0.2337, 0.4019, 0.7056], ["H", "2i", 0.3691, 0.5559, 0.817], ["H", "2i", 0.4326, 0.3664, 0.7957], ["C", "2i", 0.3194, 0.7922, 0.1636], ["C", "2i", 0.3221, 0.9451, 0.1402], ["C", "2i", 0.3356, 0.9847, 0.4688], ["C", "2i", 0.3576, 0.8365, 0.4936], ["C", "2i", 0.3625, 0.9143, 0.8147], ["C", "2i", 0.3676, 0.0679, 0.8008], ["C", "2i", 0.4624, 0.7793, 0.1832], ["C", "2i", 0.475, 0.1387, 0.476], ["C", "2i", 0.4934, 0.1016, 0.1496], ["O", "2i", 0.0756, 0.1268, 0.3479], ["O", "2i", 0.1088, 0.3723, 0.5405], ["O", "2i", 0.1807, 0.9489, 0.4432], ["O", "2i", 0.1953, 0.9576, 0.1131], ["O", "2i", 0.2304, 0.6996, 0.485], ["O", "2i", 0.2439, 0.0895, 0.7766], ["O", "2i", 0.3134, 0.4339, 0.7967], ["O", "2i", 0.4552, 0.6363, 0.1917], ["O", "2i", 0.4926, 0.2318, 0.1247], ["Cl", "2i", 0.1266, 0.6189, 0.1532], ["Cl", "2i", 0.1701, 0.7366, 0.7952], ["Cl", "2i", 0.4564, 0.3124, 0.4527]], "relaxed_in": "r²SCAN+rVV10", "starting_structure": "a measured one from the Crystallography Open Database"}, "ground_state": {"method": "r²SCAN+rVV10", "program": "dft", "energy_above_hull_meV_per_atom": 219, "band_gap_eV": 1.42, "magnetic_order": "none"}, "notes_on_the_results": {"notes": ["With 2% less and more volume (steps of 0.02 in ln V), and the shape and atoms relaxed, the pressure changes by +0.43 and −0.38 GPa, which is a bulk modulus of 20.3 GPa. Each 1% of volume changes a by 0.27%, b by 0.22% and c by 0.56%, and the angles too.", "The r²SCAN+rVV10 gap changes by +19 meV when squeezed and by −19 meV when stretched, so dE/d ln V is −0.93 eV and dE/dP is 46.0 meV per GPa.", "The gap stays direct, so the least direct gap has nearly the same slope.", "A slope of under 1 eV in the volume is within the method's error, so even its sign is unsure.", "The remaining notes are on the crystal's structure and ground state.", "Its volume ends 7% smaller than in the measured structure from which it began.", "The crystal's strongest bonds, judged by their lengths, formed layers before its relaxation, and now form a three-dimensional network."]}, "run_times": {"this_property": ["r²SCAN+rVV10 relaxation in a fixed cell, 9 runs (60 atoms, 60 k-points): from 39 s (1 step) to 4.6 min (10 steps) on 16 vCPUs, summing to 25 min.", "r²SCAN+rVV10 single point with band energies, 3 runs (60 atoms, 18 k-points, bands at 64 k-points): 36 to 46 s each on 16 vCPUs (Intel Xeon), summing to 2.1 min.", "Together these used 7.3 vCPU-hours."]}}